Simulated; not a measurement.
{"material": "amorphous Y₇₀Zr₁₆Hf₁₄ oxide", "family": "amorphous high-κ oxides", "design": {"base": "Y", "second": "Hf", "second_percent": 14, "third": "Zr", "third_percent": 16, "fourth": null, "fourth_percent": 0, "nitrogen": 0}, "nominal_atomic_percent": {"Hf": 5.28, "O": 62.26, "Y": 26.42, "Zr": 6.04}, "method": "One cell of this glass, which learned potentials quenched from the melt and DFT then relaxed. One cell's values scatter about the glass's. Springs kept the hot anions from pairing. So fast a quench leaves more disorder than a real glass has, and the composition may really crystallise or unmix. VASP then calculated the cells in r²SCAN+rVV10 at one k-point, without spin. A cell counts as relaxed if no force is over 0.15 eV/Å. A learned potential proposes how the ions follow a strain or a field, and directions in which it slides are pinned. That can leave one cell's modulus a fifth too high. The moduli are Voigt's averages, an upper bound. Neighbours are counted within 1.32 times the cation's usual distance to its three nearest anions, and their means are over the cations. The mean bond length averages each kind of bond's median. The formation energy is from the elements' crystals and molecules, whose runs had their own cutoff and k-meshes, with no correction. The electrons' responses are plain r²SCAN's. The spectrum is of independent electrons on a finer mesh, with the empty bands raised by HSE06's shift. Tauc's line is fitted where α is 30,000 to 200,000 per cm, and no gap is given where it ends well below the cells' lowest transitions. The index is at 633 nm, from ε∞ in a finite field, with that spectrum's dispersion.", "check_against_measurements": {"summary": "Against measurements on dense films and bulk glasses of oxides and oxynitrides, this method's mean error, and its root-mean-square error in a change, were: density 1% low and 5% (45 cases); Young's modulus 18% low and 21% (29 cases); index 1% high and 3% (34 cases); dielectric constant κ 3% low and 37% (76 cases); Tauc gap 13% low and 23% (31 cases, and 1 with no value). Over amorphous materials of all sorts, they were 1% high and 2% for 50 bond lengths, and 1% high and 13% for 53 coordination numbers. No formation energy or thermal conductivity was compared.", "properties": {"density": {"bar": "met", "least_change_taken_as_resolved": "12%"}, "Young's modulus": {"bar": "missed, with an error in a change of 21% (23% among films), against a bar of 11% and 64% for predicting no change", "least_change_taken_as_resolved": "26%"}, "refractive index": {"bar": "missed, with an error in a change of 4.1% among films, against a bar of 3.5% and 19% for predicting no change", "least_change_taken_as_resolved": "7%"}, "dielectric constant κ": {"bar": "missed, with an error in a change of 37% (45% among films), against a bar of 15% and 90% for predicting no change", "least_change_taken_as_resolved": "57%"}, "Tauc gap": {"bar": "missed, with an error in a change of 23%, against a bar of 9% and 39% for predicting no change", "least_change_taken_as_resolved": "26%"}, "mean bond length": {"bar": "missed, with an error in a change of 2.7% among films, against a bar of 2% and 22% for predicting no change", "least_change_taken_as_resolved": "4%"}, "mean coordination number": {"bar": "missed, with an error in a change of 13% (15% among films), against a bar of 10% and 69% for predicting no change", "least_change_taken_as_resolved": "17%"}}}, "atoms_in_the_cell": {"Hf": 5, "O": 61, "Y": 26, "Zr": 6}, "density_g_per_cm3": 5.879, "youngs_modulus_gpa": 107.034, "mean_coordination": 6.432, "mean_bond_length_angstrom": 2.245, "formation_energy_ev_per_atom": -3.794, "bulk_modulus_gpa": 97.992, "shear_modulus_gpa": 40.606, "failures": [], "structure_from_the_learned_potential": {"cubic_cell_side_angstrom": 11.029, "positions_angstrom": {"Hf": [[7.038, 6.671, 5.874], [6.071, 1.766, 2.184], [2.748, 1.69, 6.26], [2.722, 5.182, 5.725], [9.128, 7.457, 0.411]], "O": [[2.723, 9.208, 4.414], [5.612, 3.206, 0.844], [5.041, 1.6, 3.865], [4.519, 6.069, 9.619], [2.514, 8.198, 0.121], [7.911, 3.671, 10.187], [4.27, 2.79, 6.624], [1.578, 10.274, 2.044], [8.199, 6.654, 2.079], [0.401, 8.132, 4.277], [2.076, 2.983, 1.471], [7.327, 9.297, 8.433], [7.739, 0.923, 3.355], [5.464, 9.8, 4.569], [7.675, 1.141, 0.847], [8.069, 9.283, 1.359], [10.624, 1.232, 2.911], [10.139, 3.754, 7.948], [8.235, 8.349, 5.684], [8.609, 3.017, 5.524], [10.758, 4.14, 3.691], [0.185, 2.71, 10.492], [2.171, 10.836, 10.294], [3.518, 10.852, 6.76], [4.182, 3.272, 9.58], [5.801, 8.814, 10.923], [5.524, 0.144, 9.636], [4.726, 0.402, 1.357], [3.352, 3.961, 4.236], [1.018, 8.671, 8.783], [9.26, 10.896, 6.548], [0.835, 9.844, 6.496], [8.623, 5.838, 4.971], [1.442, 3.337, 6.044], [5.996, 7.185, 4.122], [6.819, 3.607, 3.158], [2.829, 7.387, 6.722], [1.789, 5.05, 10.152], [9.292, 3.578, 1.332], [0.968, 5.875, 5.388], [10.218, 0.258, 0.387], [10.33, 6.998, 7.197], [3.832, 9.129, 8.944], [6.709, 3.082, 7.828], [9.456, 9.812, 3.691], [2.163, 1.04, 4.417], [5.378, 5.895, 1.509], [1.72, 1.337, 7.969], [10.1, 5.916, 10.605], [3.436, 6.592, 4.249], [8.378, 1.084, 9.356], [7.13, 6.043, 7.802], [2.187, 5.696, 1.787], [9.486, 8.885, 10.033], [7.528, 6.533, 10.483], [5.56, 5.06, 5.739], [5.55, 8.034, 6.816], [2.783, 4.992, 7.709], [4.17, 8.882, 2.029], [10.807, 7.851, 1.518], [6.7, 0.771, 6.423]], "Y": [[6.147, 7.928, 1.928], [0.467, 4.75, 0.857], [1.545, 3.036, 3.581], [0.588, 9.25, 10.942], [6.042, 7.519, 9.111], [9.428, 7.538, 3.748], [2.164, 7.753, 2.482], [2.577, 6.948, 9.118], [1.311, 3.484, 8.615], [6.052, 2.23, 9.824], [0.627, 10.4, 4.214], [5.002, 4.516, 7.964], [7.533, 10.288, 10.381], [6.184, 2.733, 5.489], [8.618, 1.794, 7.323], [7.658, 10.395, 5.041], [9.038, 2.899, 3.411], [5.499, 10.351, 7.592], [7.31, 4.784, 1.033], [1.244, 1.133, 0.829], [3.725, 4.596, 0.295], [3.856, 10.788, 3.359], [10.262, 4.647, 5.842], [5.017, 5.175, 3.537], [8.812, 5.249, 8.948], [9.396, 9.055, 7.687]], "Zr": [[9.088, 10.965, 2.115], [4.005, 9.766, 0.043], [9.282, 2.224, 10.786], [4.302, 8.194, 5.183], [0.912, 7.796, 6.228], [2.151, 10.295, 8.198]]}}, "structure_relaxed_by_dft": {"cubic_cell_side_angstrom": 11.012, "positions_angstrom": {"Hf": [[7.011, 6.669, 5.87], [6.061, 1.77, 2.181], [2.733, 1.67, 6.239], [2.769, 5.138, 5.71], [9.112, 7.449, 0.426]], "O": [[2.712, 9.2, 4.4], [5.589, 3.211, 0.835], [5.045, 1.58, 3.872], [4.519, 6.048, 9.61], [2.514, 8.173, 0.12], [7.895, 3.683, 10.139], [4.218, 2.827, 6.598], [1.538, 10.235, 2.025], [8.178, 6.634, 2.08], [0.398, 8.098, 4.295], [2.077, 2.981, 1.461], [7.326, 9.281, 8.419], [7.726, 0.938, 3.352], [5.474, 9.77, 4.54], [7.654, 1.155, 0.843], [8.072, 9.273, 1.368], [10.609, 1.268, 2.907], [10.138, 3.734, 7.934], [8.232, 8.338, 5.69], [8.586, 3.026, 5.52], [10.74, 4.181, 3.662], [0.191, 2.703, 10.473], [2.165, 10.807, 10.27], [3.526, 10.825, 6.732], [4.13, 3.243, 9.555], [5.805, 8.804, 10.913], [5.513, 0.131, 9.624], [4.716, 0.412, 1.343], [3.362, 3.937, 4.184], [1.013, 8.634, 8.757], [9.252, 10.888, 6.533], [0.829, 9.81, 6.482], [8.6, 5.823, 4.978], [1.444, 3.324, 6.014], [5.993, 7.17, 4.113], [6.793, 3.606, 3.145], [2.84, 7.398, 6.728], [1.785, 5.048, 10.15], [9.266, 3.585, 1.317], [1.006, 5.858, 5.399], [10.196, 0.258, 0.378], [10.302, 6.926, 7.218], [3.841, 9.106, 8.928], [6.666, 3.058, 7.809], [9.453, 9.797, 3.682], [2.158, 1.029, 4.395], [5.369, 5.907, 1.491], [1.709, 1.309, 7.943], [10.08, 5.897, 10.605], [3.428, 6.577, 4.244], [8.349, 1.084, 9.339], [7.109, 6.023, 7.79], [2.199, 5.674, 1.793], [9.481, 8.87, 10.022], [7.532, 6.546, 10.453], [5.488, 5.08, 5.748], [5.546, 8.029, 6.807], [2.771, 5.003, 7.708], [4.154, 8.878, 2.023], [10.803, 7.804, 1.53], [6.689, 0.768, 6.417]], "Y": [[6.138, 7.941, 1.94], [0.456, 4.744, 0.875], [1.529, 3.026, 3.568], [0.592, 9.228, 10.934], [6.027, 7.514, 9.099], [9.408, 7.52, 3.75], [2.154, 7.728, 2.478], [2.573, 6.931, 9.122], [1.347, 3.469, 8.618], [6.027, 2.215, 9.813], [0.626, 10.36, 4.227], [4.995, 4.513, 7.969], [7.541, 10.271, 10.371], [6.154, 2.728, 5.494], [8.613, 1.805, 7.314], [7.649, 10.386, 5.03], [9.005, 2.946, 3.409], [5.5, 10.326, 7.581], [7.292, 4.793, 0.996], [1.245, 1.13, 0.822], [3.703, 4.587, 0.309], [3.855, 10.773, 3.351], [10.268, 4.653, 5.848], [5.018, 5.171, 3.509], [8.84, 5.282, 8.912], [9.391, 9.044, 7.668]], "Zr": [[9.089, 10.978, 2.12], [4.003, 9.753, 0.037], [9.26, 2.241, 10.759], [4.282, 8.184, 5.179], [0.917, 7.748, 6.248], [2.158, 10.262, 8.175]]}}, "run_times": ["melt and quench on the learned potential PET-MAD-S 1.6 (with VASP's single points, to correct its pressure), 6 runs (98 to 101 atoms): 7,361 to 13,217 s each on 4 vCPUs (AMD EPYC).", "r²SCAN+rVV10 relaxation in VASP, 6 runs (98 to 101 atoms): 458 to 874 s each on 16 vCPUs (AMD EPYC).", "r²SCAN response to a field in VASP, 4 runs (98 to 101 atoms): 2,199 to 2,525 s each on 16 vCPUs (AMD EPYC).", "r²SCAN+rVV10 force constants in VASP, 4 runs (98 to 101 atoms): 825 to 919 s each on 16 vCPUs (AMD EPYC).", "r²SCAN+rVV10 elastic constants in VASP, 6 runs (98 to 101 atoms): 1,203 to 2,066 s each on 16 vCPUs (AMD EPYC).", "HSE06 levels in VASP, 4 runs (98 to 101 atoms): 204 to 526 s each on 16 vCPUs (AMD EPYC, Intel Xeon).", "r²SCAN optical spectrum in VASP, 4 runs (98 to 101 atoms): 588 to 1,241 s each on 16 vCPUs (AMD EPYC, Intel Xeon)."]}